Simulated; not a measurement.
{"formula": "Bi4CoFe3O12", "space_group": "P1", "property": "magnetic ground state among collinear orders", "method": {"name": "r²SCAN+U (U = 2.3 eV on Co and 2.5 eV on Fe)", "program": "dft", "known_error": "On oxides and halides with a U in our tests, it told rightly whether a magnet has a net moment or is an antiferromagnet in 158 of 184, missed measured ordered moments by 0.3 μB on average, and gave an order to 10 of 11 that really have none. Its competing phases and elements may have used one too. Put on one zero, their energies agreed within 0.13 meV per atom in nine of ten, but about one magnetic run in fifty ended in another state."}, "notes": ["The moments are spins alone, and a site's is that within a sphere whose radius is about 0.4 of its atom's shortest bond.", "A label such as Fe1 counts that element's sites, in the structure's order.", "The values with spin–orbit coupling rest on a further run, with no atom moved and the spins started along c. All the others leave it out.", "In our tests on oxides, the gap in r²SCAN with a U missed measured ones by 0.5 eV on average, and was about as often too wide as too narrow."], "caution": "Some of these results are doubtful; see the notes after them.", "structure": {"cell": {"a": 5.619, "b": 5.575, "c": 9.668, "alpha": 89.57, "beta": 72.93, "gamma": 60.64}, "sites": [["Bi", "1a", 0, 0, 0], ["Bi", "1a", -0.0147, 0.5096, 0.5091], ["Bi", "1a", 0.4948, 0.2516, 0.7533], ["Bi", "1a", 0.4932, 0.7511, 0.2515], ["Co", "1a", 0.1567, 0.9204, 0.6416], ["Fe", "1a", 0.1558, 0.421, 0.1454], ["Fe", "1a", 0.661, 0.6697, 0.8926], ["Fe", "1a", 0.6531, 0.1712, 0.3932], ["O", "1a", 0.3515, 0.5596, 0.9935], ["O", "1a", 0.3609, 0.8838, 0.7857], ["O", "1a", 0.3432, 0.0462, 0.4931], ["O", "1a", 0.3559, 0.0297, 0.0545], ["O", "1a", 0.3491, 0.5162, 0.5606], ["O", "1a", 0.347, 0.3896, 0.2908], ["O", "1a", 0.8562, 0.341, 0.7414], ["O", "1a", 0.8529, 0.5099, 0.0371], ["O", "1a", 0.8468, 0.8443, 0.2417], ["O", "1a", 0.8471, 0.3713, 0.3065], ["O", "1a", 0.8459, 1, 0.5373], ["O", "1a", 0.8638, 0.8662, 0.803]], "relaxed_in": "r²SCAN+U (U = 2.3 eV on Co and 2.5 eV on Fe)", "starting_structure": "a calculated one from the Alexandria database"}, "values": {"magnetic_order": "ferrimagnetic", "kind_of_order_is_decided_in_this_method": false, "net_moment_μB_per_formula_unit": 1.0, "magnetisation_T": 0.047, "site_moments_μB": {"Co": -2.88, "Fe1": -3.89, "Fe2": 3.88, "Fe3": 3.87, "O1": -0.05, "O2": -0.03, "O3": -0.16, "O4": -0.06, "O5": -0.04, "O6": -0.05, "O7": 0.05, "O8": 0.05, "O9": 0.06, "O10": 0.06, "O11": 0.04}, "with_spin_orbit": {"sizes_of_spin_moments_μB": {"Co": 2.88, "Fe": 3.88, "O": {"from": 0.01, "to": 0.16}}, "net_spin_moment_μB_per_formula_unit": 1.0}, "without_it_on_the_same_k_points": {"sizes_of_spin_moments_μB": {"Co": 2.88, "Fe": 3.88, "O": {"from": 0.01, "to": 0.16}}, "net_spin_moment_μB_per_formula_unit": 1.0}, "list_of_orders": [{"order": "the ground state's order (spins opposed in all of the Fe1–Fe3 pairs at 3.95 Å, all of the Co–Fe3 pairs at 3.96 Å, all of the Fe1–Fe3 pairs at 3.97 Å, all of the Fe1–Fe2 pairs at 3.97 Å and all of the Co–Fe2 pairs at 3.98 Å)", "energy_meV_per_magnetic_atom": -202}, {"order": "spins opposed in all of the Fe1–Fe3 pairs at 3.95 Å, all of the Co–Fe3 pairs at 3.96 Å, all of the Fe1–Fe3 pairs at 3.97 Å, all of the Fe1–Fe2 pairs at 3.97 Å and none of the Co–Fe2 pairs at 3.98 Å", "energy_meV_per_magnetic_atom": -157}, {"order": "spins opposed in all of the Fe1–Fe3 pairs at 3.95 Å, none of the Co–Fe3 pairs at 3.96 Å, all of the Fe1–Fe3 pairs at 3.97 Å, all of the Fe1–Fe2 pairs at 3.97 Å and all of the Co–Fe2 pairs at 3.98 Å", "energy_meV_per_magnetic_atom": -157}, {"order": "Co opposed to Fe (spins opposed in none of the Fe1–Fe3 pairs at 3.95 Å, all of the Co–Fe3 pairs at 3.96 Å, none of the Fe1–Fe3 pairs at 3.97 Å, none of the Fe1–Fe2 pairs at 3.97 Å and all of the Co–Fe2 pairs at 3.98 Å)", "energy_meV_per_magnetic_atom": -105}, {"order": "parallel spins", "energy_meV_per_magnetic_atom": 0}]}, "ground_state": {"method": "r²SCAN+U", "program": "dft", "energy_above_hull_meV_per_atom": 26}, "notes_on_the_results": {"notes": ["A state with lower spins lies too close for these few starts to rule it out, so the kind of order isn't decided.", "By their coarse meshes of k-points, the list's energies can be several meV off.", "Spins are opposed in all of the Co–Fe3 pairs at 3.92 Å and in all of the Co–Fe2 pairs at 3.92 Å. The pairs that O bridges at over 140° are Co–O–Fe at 3.92 Å (154 to 155°) and 3.98 Å (151 to 156°), all opposed; and Fe–O–Fe at 3.94 to 4.00 Å (154 to 157°), all opposed.", "This is the lowest state found from 37 collinear starts. The list's distances and energies, per Co or Fe atom, are from rougher runs with fewer k-points, on the structure relaxed from parallel spins. With the two compared states relaxed and with the full k-points, this state lies 217 meV per Co or Fe atom below parallel high spins. The list leaves out further states, from −156 up.", "The electrons with a U may settle in several states, and this is the lowest that a search found in this cell.", "In r²SCAN+U, a start with all its Co switched from high to low spin relaxes to about 532 meV per switched Co above the ground state, and to 74 in the best order found for the remaining spins. Any remaining spins were started parallel, so a start's first figure includes whatever that costs against their best order.", "In r²SCAN+U, a second search of the magnetic orders, which began from 2.1 μB on at least one Co, ends 18 meV per atom above the ground state. The balance between spin states depends strongly on the U, so the real crystal may be in another."]}}